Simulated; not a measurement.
{"formula": "La2RuCu3", "space_group": "Cm", "property": "optical response and colour of a metal", "method": {"name": "r²SCAN", "program": "dft", "known_error": "In our tests on 21 metals, its reflectance near 633 nm missed the measured one by 4 percentage points in the median, but by 19 to 28 in copper, TiN and AuAl₂, and in an earlier test by 38 in VN."}, "notes": ["The spectrum is that of independent particles, without local fields or spin–orbit coupling. The free electrons' damping isn't calculated, but taken as 0.1 eV. The transitions between bands are smeared by 0.1 eV, and their lifetimes, which would smooth peaks and dips, are left out.", "A reflectance is a flat surface's at normal incidence, and the colour is that of its mirror reflection in daylight. They and ε are means over polarisations. The film is free-standing and has that mean ε, and the sunlight is AM1.5G. The sphere is far smaller than the wavelength, and a value for a range is a mean over photon energy.", "r²SCAN puts the filled d bands of Cu too high, so any transitions from them begin too low, in a true metal by some tenths of an eV. r²SCAN misplaces the f levels of La, so the transitions from or to them are unreliable.", "The lowest plasmon is taken as the first energy at which ε₁ rises through zero with an ε₂ under 2, or under 5 if that zero is sharp. The strongest peak of energy loss can lie far higher. Over 8 eV ε₁ often grazes zero, so the plasmon can be many eV wide, and another zero could have counted. Its energy hasn't been tested against measurement."], "caution": "The crystal's structure or ground state is in some doubt; see the notes after the results.", "values": {"unscreened_plasma_energy_of_free_electrons_eV": 2.57, "least_unscreened_plasma_energy_over_polarisations_eV": 2.08, "polarisation_of_plasmon_and_onset": "in the direction in which the crystal conducts best", "lowest_plasmon_eV": 12.06, "interband_onset_eV": null, "reflectance_percent": {"450 nm": 57, "550 nm": 58, "633 nm": 59, "650 nm": 60}, "permittivity_at_633_nm": {"ε1": -3.2, "ε2": 24}, "interband_ε2": {"0.5 eV": 77, "0.75 eV": 58, "1 eV": 41, "1.25 eV": 36, "1.5 eV": 32, "2 eV": 24, "3 eV": 14, "5 eV": 6.0}, "plasmonic_quality_−ε1/ε2_at_633_nm": 0.13, "colour_CIELAB": {"L*": 81, "a*": 1, "b*": 1, "C*": 2}, "sunlight_absorbed_by_an_opaque_piece_percent": 39, "daylight_through_a_10_nm_film_percent": 20, "width_of_hyperbolic_range_eV": 0.0, "absorption_of_a_small_sphere_in_water_um2_per_um3": {"400 to 700 nm": 14, "700 to 1350 nm": 4.1}, "mean_interband_ε2_from_800_to_2500_nm": 47}, "structure": {"cell": {"a": 10.203, "b": 4.225, "c": 7.337, "beta": 131.12}, "sites": [["La", "2a", 0, 0, 0], ["La", "2a", 0.0875, 0, 0.5902], ["Ru", "2a", 0.4201, 0, 0.6292], ["Cu", "2a", 0.3866, 0, 0.2041], ["Cu", "2a", 0.7186, 0, 0.4088], ["Cu", "2a", 0.7229, 0, 0.0377]], "relaxed_in": "r²SCAN", "starting_structure": "a calculated one from the Alexandria database"}, "ground_state": {"method": "r²SCAN", "program": "dft", "energy_above_hull_meV_per_atom": 63, "magnetic_order": "none"}, "notes_on_the_results": {"notes": ["The free electrons' plasma energy is 2.57 eV (3.1 along b, 2.4 at 53° from c and 2.1 at 12° from a). The plasmon is given for light polarised in the direction in which the crystal conducts best. That polarisation's ε₁ first rises through zero at 0.56 eV, but with an ε₂ of 72 that is too damped to count as a plasmon. The lowest zero that is sharp, or has little loss, is the plasmon at 12.06 eV.", "For light polarised in the direction in which the crystal conducts best, the ε₂ of the transitions between bands is already over 1 at 0.3 eV, the lowest energy that is looked at, so no onset is given. A clear window, in which it stays under 1 just above the plasmon, is looked for only where the plasmon lies under 5 eV.", "At 633 nm, depending on the polarisation, the reflectance runs from 57 to 62%, a contrast of 4 points by the unrounded values.", "The absorption of a small sphere of it in water has no strong, clear peak between 0.5 and 5 eV, but rises to 88 μm² per μm³ by 5 eV. The sphere's plasmon needs ε₁ near −3.5 and a small ε₂.", "From 0.65 eV to 1.92 eV, ε₁ is negative for one polarisation and positive for another, and that is the widest of several such stretches. But to count as hyperbolic it has to be larger in size than ε₂ in both, and no such range is 0.05 eV wide. Within that stretch it comes nearest at 1.28 eV, where ε is −9.7 + 30i at 54° from c and 15 + 35i at 13° from a.", "The remaining notes are on the crystal's structure and ground state.", "Started from a learned potential's guess instead, DFT relaxes the crystal into another form, with space group Cm and 20.33 Å³ per atom, which is 11 meV per atom lower, and which the energy above the hull doesn't count."]}, "run_times": {"this_property": ["r²SCAN single point with independent-particle optics (6 atoms, 500 k-points, 250-point k-mesh for the optics, 112 bands, k·p interpolation between the k-points): 1.9 min on 4 vCPUs (AMD EPYC)."]}}